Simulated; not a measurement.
{"formula": "BaCuSF", "space_group": "P4/nmm", "property": "the gap and the moments in a hybrid functional", "method": {"name": "a hybrid functional, starting from the crystal as relaxed in r²SCAN", "program": "dft", "settings": {"hybrid": "r2SCANh"}, "run_in": "r²SCANh", "as_run": ["The DFT code calculated the crystal as relaxed in r²SCAN, with no atom moved, in r²SCANh, which has 10% exact exchange at every range, with the rest of exchange and correlation from r²SCAN."], "in_general": "Bands and any moments are made self-consistent in the hybrid from the ground state's magnetic order, with atoms held and without spin–orbit coupling. The less a crystal screens, the more exact exchange it needs. In our tests against 125 nonmagnetic solids' measured gaps, HSE06 was mostly nearer where PBE0 gave under 5 eV, which averaged 0.5 too wide. PBE0 was nearer above. Beyond 6.5 eV both fell short. The DFT code gives the levels and the moments, and our own scripts find the band edges among them."}, "notes": ["The DFT code calculated the crystal as relaxed in r²SCAN, with no atom moved, in r²SCANh, which has 10% exact exchange at every range, with the rest of exchange and correlation from r²SCAN."], "values": {"band_gap_by_r²SCANh_in_eV": 2.58}, "structure": {"origin_choice": 2, "cell": {"a": 4.092, "c": 9.071}, "sites": [["Ba", "2c", 0.25, 0.25, 0.3209], ["Cu", "2a", 0.75, 0.25, 0], ["S", "2c", 0.25, 0.25, 0.8568], ["F", "2b", 0.75, 0.25, 0.5]], "relaxed_in": "r²SCAN", "starting_structure": "a calculated one from the Materials Project"}, "notes_on_the_results": {"notes": ["Band gap (r²SCANh): 2.58 eV, direct, at Γ. r²SCAN's own gap is 1.86 eV, and direct."]}, "run_times": {"this_calculation": ["r²SCANh single point (8 atoms, 64 k-points): 9 s on 16 vCPUs (AMD EPYC)."]}}